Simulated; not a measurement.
{"material": "amorphous SiO₂/largely crystalline HfO₂ with an oxide layer of 50% Lu and 50% Sc", "family": "dipole layers between amorphous silica and largely crystalline hafnia", "design": {"dopant": "Sc", "codopant": "Lu", "share": 50}, "added_cations_1e14_per_cm2": {"Lu": 3.63, "Sc": 3.63}, "method": "Learned potentials made this structure. NEP89 quenched the two films, and PET-MAD relaxed them, and then, with every mass set to 25 u, melted the middle of the stack at 5000 K, held it at 3200 K for 4.5 ps, cooled it to 1400 K in 9 ps and then to 100 K, and relaxed it. r²SCAN at 500 eV (PAW, Γ point, dipole correction) then relaxed it for up to 12 steps, towards 0.12 eV/Å. Atoms tagged 0 stayed where the potentials put them, and those tagged 2 moved as one body. The undoped stacks' and crystalline oxides' values were calculated beforehand in the DFT code, with the same PAW files. A threshold shift is the vacuum step of a blank, which is the same stack with a layer of HfO₂, less this stack's.", "check_against_measurements": "This method missed its check: for six elements, differences between mean shifts were 0.32 V off, where 0.25 was allowed and predicting no change gives 0.44. That supports a large change's direction, and not its size. The other quantities are unchecked. No measured shift was compared for Lu. Measured with Sc alone, in other stacks: −0.05 V for a whole film of its oxide, with fixed charge taken out (Adachi et al., ECS Transactions 11(4), 157, 2007).", "limits": "There is no silicon channel, gate metal or fixed charge, and the layer was put at the interface by hand. The potentials have no explicit long-range electrostatics. PET-MAD's energies favour large dipoles more than r²SCAN's do, so it probably exaggerates differences between layers. The slab's free faces can set its gap. The melt's height is fixed by an assumed volume for each oxide, which the added thickness mostly repeats.", "note": "This is one small glass. Its step scatters from glass to glass by 0.6 to 1.2 V, depending on the layer, so only the mean of many is a prediction. A state's shares are as the DFT code divides it among the atoms, and another division would give other shares.", "zero_of_the_shifts": "The blank only adds HfO₂ to HfO₂, which should shift nothing, yet its vacuum step lies 0.26 ± 0.05 V from that of the stack with no layer, for an unknown cause. So the zero of these shifts is unsure by about that much, and those from the blank were mostly more negative than the measured ones. This layer's mean shift is negative from the blank and positive from the stack with no layer, so the calculation doesn't show which way it moves a threshold.", "threshold_shift_of_all_cells_V": {"mean": -0.151, "standard_error": 0.079, "cells": 128, "mean_from_the_stack_with_no_layer": 0.113}, "r2SCAN": {"vacuum_step_hafnia_less_silica_eV": -1.417, "slab_gap_eV": 3.983, "highest_filled_state_shares": {"Si": 0.03, "O": 0.88, "Hf": 0.0, "Lu": 0.09, "Sc": 0.0}, "lowest_empty_state_shares": {"Si": 0.01, "O": 0.4, "Hf": 0.56, "Lu": 0.01, "Sc": 0.01}, "threshold_shift_V": 0.169, "largest_force_left_eV_per_angstrom": 0.066, "dopants": {"Lu": {"effective_coordination_number": 4.45, "oxygen_bond_angstrom": 2.163, "share_of_its_oxygens_on_Si": 0.5, "share_of_its_oxygens_on_Hf": 0.56}, "Sc": {"effective_coordination_number": 4.58, "oxygen_bond_angstrom": 2.073, "share_of_its_oxygens_on_Si": 0.56, "share_of_its_oxygens_on_Hf": 0.61}}, "Si_O_Si_bridges": 40, "oxygens_on_one_Si": 16, "O_O_bonds": 0}, "structure_from_the_learned_potentials": {"cell_angstrom": [10.5, 10.5, 29.0], "elements": "Si O O O O O O Si O Si O O Si O Si Si O O O O O O O Si O Si Si Si O Si O O Si O Si O O O Si Si O O O O O O Si Si O O O O O O Si Si O O O O O Si Si O O O O Si O Si O Si Hf O O Hf O O Hf Hf Hf O O Hf O O Hf O O O O O O Hf Hf O O Hf O O O O O O O O Hf O O Hf O O Hf Hf O O Hf O O O O O O Hf O Hf O O O Hf O O O Hf Hf Hf Hf O O O O O Hf Hf O Lu Lu O O O O Lu Sc Lu O O Sc O Sc O O O Sc O", "tags": "11101010101011101001100101010110001111101001011000011100110100110100000121111222111222112121221211121112111222122122121122212111121221212121222211111111111111111111", "positions_angstrom": [[7.874, 4.756, 15.628], [4.528, 1.654, 12.163], [2.123, 0.078, 11.707], [4.388, 4.452, 6.309], [0.175, 8.827, 11.95], [7.135, 4.186, 6.242], [3.432, 5.662, 12.969], [8.097, 5.47, 6.617], [9.134, 1.742, 11.368], [2.338, 1.19, 6.053], [7.865, 3.981, 10.373], [5.652, 2.505, 7.686], [5.625, 7.359, 9.849], [6.998, 6.501, 10.129], [9.645, 5.547, 13.175], [0.326, 8.301, 8.678], [8.012, 8.94, 12.059], [5.387, 7.601, 8.287], [7.51, 8.94, 7.22], [6.149, 1.499, 10.04], [5.362, 7.611, 12.791], [2.685, 3.723, 8.021], [7.8, 0.941, 7.81], [2.106, 4.737, 13.505], [9.202, 10.196, 5.665], [8.378, 3.135, 11.64], [0.176, 9.542, 5.996], [1.692, 9.077, 11.342], [9.549, 5.746, 5.916], [4.821, 2.288, 10.678], [2.217, 0.199, 14.641], [5.148, 8.707, 6.025], [6.307, 1.23, 8.458], [0.181, 9.492, 7.61], [9.341, 8.109, 11.379], [8.964, 3.628, 16.048], [9.52, 8.131, 9.746], [4.354, 6.666, 10.59], [7.356, 5.116, 9.349], [5.132, 10.328, 6.281], [9.209, 6.645, 12.061], [1.743, 5.409, 6.081], [5.978, 4.854, 8.523], [2.77, 8.099, 12.121], [0.517, 6.892, 7.888], [3.599, 2.003, 9.684], [3.948, 6.976, 12.14], [0.481, 6.482, 6.314], [0.49, 7.967, 5.528], [2.345, 2.781, 5.596], [3.814, 0.568, 5.736], [5.885, 8.803, 10.585], [1.544, 8.665, 9.742], [9.381, 4.091, 12.515], [2.765, 4.144, 6.451], [6.256, 7.944, 6.956], [6.46, 4.179, 15.006], [8.72, 5.734, 14.554], [8.501, 5.274, 8.193], [5.185, 3.778, 11.183], [6.557, 0.323, 5.618], [7.849, 10.387, 6.549], [6.296, 8.839, 12.157], [10.269, 0.902, 13.445], [1.267, 0.123, 5.424], [1.02, 2.438, 9.724], [5.297, 0.058, 7.907], [2.272, 2.344, 8.766], [1.971, 1.234, 7.637], [5.749, 4.013, 7.132], [7.004, 6.656, 6.337], [0.531, 0.306, 14.755], [10.061, 2.204, 23.141], [4.621, 5.128, 16.968], [10.177, 7.985, 19.503], [1.346, 9.242, 19.323], [2.17, 0.534, 20.018], [3.663, 3.953, 23.568], [2.22, 7.451, 22.046], [4.811, 5.701, 23.134], [3.774, 5.263, 18.829], [9.707, 6.257, 17.775], [7.871, 0.624, 15.04], [10.059, 5.703, 23.15], [6.061, 5.702, 21.549], [6.103, 0.451, 23.515], [3.126, 2.109, 19.157], [2.618, 3.932, 19.995], [8.911, 7.454, 23.576], [4.04, 7.609, 16.015], [8.914, 0.46, 23.576], [1.066, 2.415, 18.491], [8.912, 3.952, 23.571], [4.81, 9.198, 23.14], [5.583, 7.05, 16.966], [0.81, 9.196, 21.564], [4.563, 2.333, 14.615], [10.119, 2.217, 19.707], [10.48, 9.315, 14.992], [0.854, 3.955, 23.514], [7.687, 7.364, 19.779], [4.846, 3.425, 18.796], [10.111, 0.138, 19.604], [3.338, 9.2, 21.752], [3.249, 9.378, 18.445], [6.4, 1.907, 17.137], [6.654, 9.875, 16.155], [8.59, 2.204, 21.752], [0.854, 0.453, 23.514], [7.476, 7.453, 22.043], [2.357, 4.31, 15.032], [3.663, 7.451, 23.567], [10.062, 9.202, 23.151], [8.16, 5.539, 18.979], [8.589, 9.205, 21.765], [3.335, 5.702, 21.751], [4.084, 0.576, 13.795], [0.817, 2.202, 21.559], [8.53, 9.718, 17.398], [7.34, 0.32, 19.971], [0.809, 5.706, 21.562], [3.342, 2.2, 21.758], [6.104, 3.958, 23.515], [6.506, 2.118, 19.24], [3.663, 0.449, 23.571], [8.596, 9.294, 19.376], [5.964, 9.052, 17.881], [4.887, 6.903, 18.894], [2.14, 7.347, 19.921], [7.477, 0.454, 22.048], [0.986, 8.82, 17.379], [8.588, 5.704, 21.761], [6.103, 7.448, 23.51], [4.975, 3.196, 16.463], [7.474, 3.954, 22.042], [0.626, 6.059, 19.272], [4.81, 2.201, 23.147], [4.768, 10.245, 15.487], [6.064, 2.208, 21.564], [7.259, 3.954, 19.886], [0.853, 7.454, 23.524], [6.064, 9.197, 21.557], [2.225, 3.951, 22.042], [2.226, 0.45, 22.043], [1.934, 3.435, 12.594], [2.896, 9.236, 16.394], [0.89, 1.868, 11.687], [8.553, 2.129, 18.502], [0.241, 1.427, 15.954], [7.324, 5.517, 17.041], [1.928, 5.313, 17.924], [1.316, 3.413, 16.569], [8.244, 0.673, 13.031], [9.664, 8.126, 16.471], [9.86, 4.449, 19.619], [7.085, 8.03, 15.757], [4.896, 9.35, 19.507], [6.022, 10.161, 13.037], [5.466, 3.436, 13.108], [4.806, 0.905, 19.397], [7.256, 2.582, 12.719], [3.193, 2.408, 17.099], [8.754, 1.721, 16.538], [0.725, 5.68, 13.498]]}, "structure_after_r2SCAN": {"cell_angstrom": [10.5, 10.5, 29.0], "elements": "Si O O O O O O Si O Si O O Si O Si Si O O O O O O O Si O Si Si Si O Si O O Si O Si O O O Si Si O O O O O O Si Si O O O O O O Si Si O O O O O Si Si O O O O Si O Si O Si Hf O O Hf O O Hf Hf Hf O O Hf O O Hf O O O O O O Hf Hf O O Hf O O O O O O O O Hf O O Hf O O Hf Hf O O Hf O O O O O O Hf O Hf O O O Hf O O O Hf Hf Hf Hf O O O O O Hf Hf O Lu Lu O O O O Lu Sc Lu O O Sc O Sc O O O Sc O", "tags": "11101010101011101001100101010110001111101001011000011100110100110100000121111222111222112121221211121112111222122122121122212111121221212121222211111111111111111111", "positions_angstrom": [[7.933, 4.769, 15.433], [4.544, 1.669, 12.094], [2.147, 0.044, 11.574], [4.388, 4.452, 6.309], [0.228, 8.745, 11.925], [7.135, 4.186, 6.242], [3.499, 5.636, 12.892], [8.097, 5.47, 6.617], [9.181, 1.738, 11.291], [2.338, 1.19, 6.053], [7.898, 3.99, 10.37], [5.652, 2.505, 7.686], [5.646, 7.355, 9.832], [7.01, 6.492, 10.131], [9.745, 5.524, 13.086], [0.326, 8.301, 8.678], [8.068, 8.869, 12.016], [5.387, 7.601, 8.287], [7.51, 8.94, 7.22], [6.167, 1.495, 10.032], [5.409, 7.596, 12.725], [2.685, 3.723, 8.021], [7.8, 0.941, 7.81], [2.185, 4.708, 13.396], [9.202, 10.196, 5.665], [8.418, 3.114, 11.606], [0.176, 9.542, 5.996], [1.728, 9.032, 11.291], [9.549, 5.746, 5.916], [4.831, 2.298, 10.624], [2.324, 0.301, 14.447], [5.148, 8.707, 6.025], [6.307, 1.23, 8.458], [0.181, 9.492, 7.61], [9.39, 8.064, 11.333], [8.957, 3.576, 15.778], [9.516, 8.156, 9.71], [4.365, 6.669, 10.545], [7.36, 5.108, 9.346], [5.132, 10.328, 6.281], [9.277, 6.576, 11.955], [1.743, 5.409, 6.081], [5.978, 4.854, 8.523], [2.812, 8.089, 12.105], [0.517, 6.892, 7.888], [3.602, 1.991, 9.656], [3.989, 6.968, 12.096], [0.481, 6.482, 6.314], [0.49, 7.967, 5.528], [2.345, 2.781, 5.596], [3.814, 0.568, 5.736], [5.93, 8.807, 10.535], [1.571, 8.599, 9.71], [9.411, 4.05, 12.522], [2.765, 4.144, 6.451], [6.256, 7.944, 6.956], [6.518, 4.278, 14.774], [8.879, 5.814, 14.496], [8.501, 5.274, 8.193], [5.216, 3.788, 11.106], [6.557, 0.323, 5.618], [7.849, 10.387, 6.549], [6.355, 8.802, 12.095], [10.305, 0.725, 13.309], [1.267, 0.123, 5.424], [1.002, 2.459, 9.692], [5.297, 0.058, 7.907], [2.272, 2.344, 8.766], [1.971, 1.234, 7.637], [5.749, 4.013, 7.132], [7.004, 6.656, 6.337], [0.659, 0.26, 14.605], [10.277, 1.927, 22.863], [4.717, 4.991, 16.848], [10.331, 7.677, 19.385], [1.482, 8.953, 19.067], [2.396, 0.228, 19.758], [3.879, 3.676, 23.289], [2.436, 7.175, 21.768], [5.027, 5.424, 22.856], [3.898, 5.114, 18.703], [9.837, 5.982, 17.54], [8.009, 0.403, 14.859], [10.275, 5.426, 22.871], [6.277, 5.425, 21.271], [6.319, 0.174, 23.237], [3.33, 1.844, 18.918], [2.802, 3.661, 19.749], [9.127, 7.178, 23.298], [4.012, 7.379, 15.732], [9.13, 0.183, 23.298], [1.283, 2.112, 18.279], [9.128, 3.675, 23.293], [5.026, 8.922, 22.861], [5.578, 6.903, 16.692], [1.026, 8.92, 21.286], [4.77, 2.253, 14.527], [10.304, 1.918, 19.445], [10.936, 9.204, 14.972], [1.07, 3.678, 23.236], [7.825, 7.096, 19.532], [5.037, 3.206, 18.591], [10.316, -0.176, 19.247], [3.554, 8.923, 21.474], [3.303, 9.215, 18.03], [6.596, 1.779, 16.887], [6.732, 9.632, 15.879], [8.806, 1.928, 21.474], [1.07, 0.176, 23.236], [7.692, 7.177, 21.764], [2.469, 4.224, 14.89], [3.878, 7.174, 23.288], [10.278, 8.926, 22.873], [8.315, 5.298, 18.743], [8.805, 8.929, 21.487], [3.551, 5.425, 21.472], [4.2, 0.55, 13.709], [1.033, 1.925, 21.28], [8.664, 9.184, 17.104], [7.592, 0.069, 19.69], [1.025, 5.429, 21.284], [3.557, 1.924, 21.479], [6.32, 3.681, 23.236], [6.697, 1.851, 18.995], [3.879, 0.173, 23.292], [8.751, 8.979, 19.087], [6.08, 8.834, 17.606], [4.94, 6.819, 18.69], [2.364, 7.055, 19.654], [7.693, 0.178, 21.77], [1.115, 8.198, 17.218], [8.804, 5.428, 21.483], [6.318, 7.171, 23.232], [5.134, 3.087, 16.355], [7.69, 3.678, 21.764], [0.764, 5.822, 19.041], [5.026, 1.925, 22.868], [4.827, 10.046, 15.307], [6.28, 1.931, 21.286], [7.464, 3.682, 19.616], [1.069, 7.177, 23.246], [6.28, 8.921, 21.279], [2.441, 3.674, 21.763], [2.442, 0.174, 21.765], [1.972, 3.448, 12.449], [2.784, 8.966, 16.013], [0.926, 1.826, 11.631], [8.756, 1.87, 18.222], [0.295, 1.375, 15.766], [7.396, 5.457, 16.861], [2.091, 5.061, 17.731], [1.498, 3.254, 16.438], [8.264, 0.601, 12.87], [9.871, 7.742, 16.132], [10.056, 4.16, 19.338], [6.922, 7.816, 15.334], [4.916, 9.052, 19.17], [6.122, 10.162, 12.919], [5.509, 3.449, 13.024], [5.011, 0.64, 19.1], [7.293, 2.532, 12.655], [3.375, 2.254, 16.88], [8.77, 1.686, 16.249], [0.818, 5.676, 13.415]]}, "run_times": ["melt and quench of 2 cells with the learned potential PET-MAD, 64 runs (164 atoms): 2,068 to 5,318 s each on 4 vCPUs (AMD EPYC, Intel Xeon).", "r²SCAN relaxation, 128 runs (164 atoms): 130 to 958 s each on 16 vCPUs (AMD EPYC, Intel Xeon).", "HSE06 single point, 4 runs (164 atoms): 495 to 709 s each on 16 vCPUs (AMD EPYC)."]}